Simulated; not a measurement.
{"formula": "LiBaSbS3", "space_group": "Pbam", "property": "relaxed structure and formation energy", "method": {"name": "r²SCAN+rVV10", "program": "dft"}, "notes": ["A learned potential took the relaxation's first steps, and DFT finished it. No distortion of lower symmetry was looked for, except any that an order of spins or orbitals brings, so the crystal may be unstable against one.", "The values with spin–orbit coupling rest on a further run, with no atom moved. All the others leave it out.", "The hull is built from a list of measured and predicted phases of these elements, in the same method. Most of those were relaxed by a learned potential and then loosely by DFT, which in a few left the potential's cell as it was.", "A label such as Ba1 counts that element's sites, in the structure's order.", "The formation energy is relative to bcc Li, bcc Ba, rhombohedral Sb and orthorhombic S₈.", "Our list of phases has no other structure of this formula, so none was compared.", "The gap in r²SCAN+rVV10 is typically 20 to 30% too narrow, by our tests."], "values": {"formation_energy_eV_per_atom": -1.408, "energy_above_hull_meV_per_atom": 0, "cohesive_energy_eV_per_atom": 4.05, "band_gap_eV": 2.2, "gap_is_direct": false, "least_direct_gap_eV": 2.27, "density_g_per_cm3": 3.85, "volume_Å3_per_atom": 26.03, "magnetic_order": "none", "formation_energy_with_spin_orbit_eV_per_atom": -1.405, "band_gap_with_spin_orbit_eV": 2.18, "least_direct_gap_with_spin_orbit_eV": 2.24, "dimensions_of_bonding": 3, "is_polar": false, "nearest_neighbours_Å": {"Li–S": 2.38, "Sb–S": 2.44, "Ba–S": 3.08}, "neighbours": {"Li": "4 S at 2.38 to 2.52 Å [LiS₄, with angles of 99, 100, 110 and 136°]", "Ba1 and Ba2": "8 S at 3.08 to 3.40 Å", "Sb1 and Sb2": "3 S at 2.44 to 2.46 Å [SbS₃ trigonal pyramid]", "S1 and S2": "2 Li at 2.38 to 2.39 Å, 1 Sb at 2.44 to 2.46 Å and 2 Ba at 3.08 to 3.30 Å", "S3 and S4": "1 Sb at 2.44 to 2.45 Å, 1 Li at 2.50 to 2.52 Å and 3 Ba at 3.21 to 3.40 Å"}, "shortest_distances_of_other_pairs_Å": {"Li–Ba": 3.45, "Li–Sb": 3.48, "Ba–Sb": 3.8}, "lowest_mixture_of_other_formulas": [{"formula": "Ba8Sb6S17", "space_group": "P2/c", "share_of_atoms": 0.517, "formation_energy_eV_per_atom": -1.506, "structure_is_from": "the Materials Project"}, {"formula": "Li2S", "space_group": "Fm-3m", "share_of_atoms": 0.25, "formation_energy_eV_per_atom": -1.511, "structure_is_from": "the Materials Project"}, {"formula": "BaSb2S4", "space_group": "P2_1/c", "share_of_atoms": 0.233, "formation_energy_eV_per_atom": -1.015, "structure_is_from": "the Materials Project"}], "energy_above_that_mixture_meV_per_atom": -15}, "measured": ["Measured at an unlisted temperature: a = 11.673 Å, b = 12.166 Å and c = 8.780 Å (Abudurusuli et al., Chemical Communications, 2019; COD 7123274). The relaxed volume is 0.2% larger. In the measured cell, the relaxed fractional coordinates put every atom within 0.04 Å of its measured place.", "Measured: volume 25.98 Å³/atom (293 K, diffraction)."], "structure": {"cell": {"a": 11.675, "b": 12.204, "c": 8.768}, "sites": [["Li", "8i", 0.2347, 0.1873, 0.245], ["Ba", "4g", 0.0057, 0.3331, 0], ["Ba", "4h", 0.1736, 0.9796, 0.5], ["Sb", "4g", 0.1995, 0.9655, 0], ["Sb", "4h", 0.0016, 0.2873, 0.5], ["S", "4g", 0.236, 0.7683, 0], ["S", "4h", 0.2084, 0.7254, 0.5], ["S", "8i", 0.0259, 0.1568, 0.2906], ["S", "8i", 0.1656, 0.5066, 0.205]], "relaxed_in": "r²SCAN+rVV10", "before_relaxation": {"source": "a measured one from the Crystallography Open Database", "space_group": "Pbam", "cell": {"a": 11.673, "b": 12.166, "c": 8.78}, "sites": [["Li", "8i", 0.2353, 0.1897, 0.246], ["Ba", "4g", 0.0054, 0.3325, 0], ["Ba", "4h", 0.1745, 0.9797, 0.5], ["Sb", "4g", 0.2008, 0.9658, 0], ["Sb", "4h", 0.0011, 0.2872, 0.5], ["S", "4g", 0.2363, 0.7689, 0], ["S", "4h", 0.2074, 0.7249, 0.5], ["S", "8i", 0.0253, 0.1573, 0.2921], ["S", "8i", 0.1653, 0.5058, 0.2039]]}}, "notes_on_the_results": {"notes": ["Through its 4 S, Li shares a face with 1 Ba, edges with 2 Ba, and corners with 2 Li (Li–S–Li 128 to 140°), 3 Ba and 4 Sb. Through its 8 S, Ba1 shares faces with 1 Ba and 1 Sb, edges with 4 Li and 1 Sb, and corners with 2 Li, 10 Ba and 3 Sb. Through its 8 S, Ba2 shares faces with 2 Li, 1 Ba and 1 Sb, an edge with 1 Sb, and corners with 4 Li, 10 Ba and 3 Sb. Through its 3 S, each Sb shares a face with 1 Ba, an edge with 1 Ba, and corners with 4 Li and 3 Ba.", "The relaxed crystal is itself among the listed phases, and the Materials Project or the COD lists a sample in its space group.", "No moments survive from a start with parallel spins.", "The band gap is indirect, from the zone-boundary point k = (0, 0, 0.5) to a point near k = (0.17, 0, 0). The least direct gap lies at a point near k = (0.11, 0, 0). Here k is in the reciprocal axes of the conventional cell."], "on_the_method": {"known_error": "On compounds with a large volume per atom in our tests, it missed measured formation enthalpies by 0.06 eV per atom and volumes by 1.7% on average. Its competing phases and elements may have used any of our builds. Put on one zero, their energies agreed within 0.13 meV per atom in nine of ten, but about one magnetic run in fifty ended in another state."}}, "run_times": {"relaxation_and_ground_state": ["The learned potential PET-MAD, first guess at the structure, which DFT may not use (48 atoms): 17 s on 4 vCPUs (AMD EPYC).", "r²SCAN+rVV10 single point, 3 runs (48 atoms): from 12 s (8 k-points) to 21 s (54 k-points) on 16 vCPUs (AMD EPYC), summing to 51 s.", "r²SCAN+rVV10 relaxation (48 atoms, 12 k-points, 6 steps): 25 s on 16 vCPUs (AMD EPYC).", "r²SCAN+rVV10 single point with band energies, 3 runs (48 atoms, 12 k-points): from 15 s (bands at 7 k-points) to 48 s (bands at 48 k-points) on 16 vCPUs (AMD EPYC), summing to 87 s.", "r²SCAN+rVV10+SOC single point with band energies (48 atoms, 8 k-points, bands at 14 k-points): 72 s on 16 vCPUs (AMD EPYC).", "Together these used 64 vCPU-minutes."]}}